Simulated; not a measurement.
{"formula": "BiCrBO5", "space_group": "C2/c", "property": "magnetic moments under pressure", "method": {"name": "r²SCAN+U (U = 1 eV on Cr), from cells of slightly less and more volume with the shape and atoms relaxed, at 0 K", "program": "dft", "known_error": "In our tests of r²SCAN on three strongly magnetic metals, the net moment's fall with pressure was within 12% of the measured one in two of them, but three times too small in YFe₂, and in 29 crystals whose d ln m/d ln V was 1 or more, another meta-GGA found no magnetic order in half, and typically differed by a factor of two in the rest."}, "notes": ["The values leave out spin–orbit coupling.", "The remaining notes are on the crystal's structure and ground state.", "r²SCAN+U can choose the wrong magnetic order, or give one to a crystal that really has none."], "caution": "Some of these results are doubtful; see the notes after them.", "structure": {"cell": {"a": 6.327, "b": 8.42, "c": 6.712, "beta": 112.48}, "sites": [["Bi", "4e", 0, 0.3434, 0.25], ["Cr", "4a", 0, 0, 0], ["B", "4e", 0, 0.6847, 0.25], ["O", "4e", 0, 0.0704, 0.25], ["O", "8f", 0.0969, 0.216, 0.6215], ["O", "8f", 0.1746, 0.4242, 0.908]], "relaxed_in": "r²SCAN+U (U = 1 eV on Cr)", "starting_structure": "a calculated one from the Alexandria database"}, "values": {"log_moment_slope_with_log_volume": 0.38, "hydrostatic_bulk_modulus_GPa": 175}, "ground_state": {"method": "r²SCAN+U", "program": "dft", "energy_above_hull_meV_per_atom": 101, "magnetic_order": "ferromagnetic"}, "notes_on_the_results": {"notes": ["With 2% less and more volume (steps of 0.02 in ln V), and the shape and atoms relaxed, in the same magnetic order, the pressure changes by +3.68 and −3.33 GPa, which is a bulk modulus of 175 GPa. Each 1% of volume changes a by 0.47%, b by 0.20% and c by 0.40%, and the angles too.", "The integral of the spin density's size, which is 0.35 μB per atom, changes by −0.72% when squeezed and by +0.79% when stretched, so d ln m/d ln V is 0.38. The net moment doesn't change.", "Its elastic constants didn't settle whether the structure is mechanically stable, and these results are for it with its symmetry kept.", "The remaining notes are on the crystal's structure and ground state.", "The crystal comes out as a metal with its U, which suits insulators: a U favours moments, and an order of charges or orbitals that would open a gap can be missed."]}, "run_times": {"this_property": ["r²SCAN+U relaxation in a fixed cell, 7 runs (16 atoms, 528 k-points, spin-polarised): from 54 s (4 steps) to 81 s (5 steps) on 16 vCPUs (AMD EPYC), summing to 7.3 min."]}}